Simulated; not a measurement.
{"formula": "Rb2UCl6", "space_group": "C2/m", "property": "Bader charges", "method": {"name": "r²SCAN+U (U = 1 eV on uranium), with Bader's analysis of the density", "program": "our DFT code", "known_error": "In our tests on over 100 crystals, our DFT code's and VASP's mean charges of an element differed by 0.01 e in the median, and by about 0.3 e at most, in perchlorates, where our DFT code's match a calculation with all the electrons."}, "notes": ["A Bader charge is not an oxidation state: in a salt it's usually smaller, and in an alloy it also counts how the atoms share the space.", "Our own script averages the atoms' charges, and gives any maximum of the density on a bond between two like atoms of a non-metal or metalloid to those atoms.", "The values leave out spin–orbit coupling.", "The remaining notes are on the crystal's structure and ground state.", "The ground state's moments on uranium are the spins alone, without the orbital moments that spin–orbit coupling brings. The real moments on uranium, and their order, may be quite different, or they may vanish.", "In our tests on UO₂, CeO₂ and CeF₃, the gap in r²SCAN+U was about 1 to 3 eV too narrow (against the measured gaps in Chen and Kaltsoyannis, J. Phys. Chem. C 126, 11426, 2022; Lukens et al., Chemical Science, 2023; and Itoh et al., Journal of Luminescence, 2009).", "With spin–orbit coupling a gap in r²SCAN+U is usually too narrow, so it needn't be nearer the real one than the gap without.", "r²SCAN+U can choose the wrong magnetic order, or give one to a crystal that really has none."], "caution": "The crystal's structure or ground state is in some doubt; see the notes after the results.", "values": {"mean_charges_e": {"Rb": 0.89, "U": 2.41, "Cl": -0.7}, "mean_basin_volumes_Å3": {"Rb": 30.2, "U": 18.7, "Cl": 35.6}}, "structure": {"cell": {"a": 12.886, "b": 7.355, "c": 7.649, "beta": 125.59}, "sites": [["Rb", "4i", 0.2416, 0, 0.7363], ["U", "2a", 0, 0, 0], ["Cl", "4i", 0.2464, 0, 0.1785], ["Cl", "8j", 0.0365, 0.2485, 0.2782]], "relaxed_in": "r²SCAN+U (U = 1 eV on uranium)", "starting_structure": "a calculated one, made by putting other elements into a structure from the Materials Project or the Crystallography Open Database and relaxing it with the learned potential PET-OMat"}, "ground_state": {"method": "r²SCAN+U", "program": "our DFT code", "energy_above_hull_meV_per_atom": 0, "magnetic_order": "ferromagnetic", "kind_of_order_is_decided_in_this_method": false}, "notes_on_the_results": {"notes": ["The remaining notes are on the crystal's structure and ground state.", "The magnetic order is undecided, since the lowest states are too close to rank with confidence. The spins lie 7.4 Å or more apart and hardly couple, so they would be paramagnetic at all but the lowest temperatures.", "The gap depends on the order: in r²SCAN+U and on the same k-points, another state, with opposed spins and no net moment, has a gap that is 0.09 eV wider."]}, "run_times": {"this_property": ["Our DFT code, r²SCAN+U single point with Bader charges (9 atoms, 128 k-points, spin-polarised): 32 s on 16 vCPUs (Intel Xeon)."]}}